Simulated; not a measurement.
{"formula": "InBr3", "space_group": "C2/m", "property": "relaxed structure and ground state", "method": {"name": "HSEsol", "program": "dft", "in_general": "The crystal is relaxed with density functional theory in a plane-wave PAW code, using HSEsol, a hybrid of PBEsol with a quarter of exact exchange at short range, with spin. DFT starts from a learned potential's guess (PET-MAD or PET-OMat) where that lies near the starting structure, and from the starting structure too where the guess goes far. A few collinear magnetic orders are tried wherever a moment survives, and the relaxation keeps the starting symmetry unless such an order lowers it. All this is at 0 K, for perfectly ordered crystals, without zero-point energy, spin–orbit coupling, a Hubbard U or long-range dispersion forces. Here r²SCAN relaxes each crystal first and searches its magnetic orders. HSEsol then relaxes it again on a coarser k-mesh, and its energy is corrected to the usual mesh by the change that r²SCAN shows between the two. In HSE06, where we tested it, that leaves an error of about 2 meV per atom in an insulator, and up to 20 in a metal. Where both functionals give a crystal no moments and a gap of over 0.15 eV, and r²SCAN shows that the coarser mesh displaces its structure, that is corrected in the same way.", "caveats": ["HSEsol keeps HSE06's screening length, which HSE06's authors chose partly by its agreement with 13 solids' measured band gaps, and this crystal may have been among them."]}, "values": {"volume_Å3_per_atom": 32.82, "density_g_per_cm3": 4.48, "formation_energy_eV_per_atom": -0.967, "band_gap_eV": 3.9, "least_direct_gap_eV": 4.02, "magnetic_order": "none"}, "structure": {"cell": {"a": 6.746, "b": 11.674, "c": 6.973, "beta": 107.03}, "sites": [["In", "4g", 0, 0.1667, 0], ["Br", "4i", 0.2154, 0, 0.2311], ["Br", "8j", 0.2534, 0.1767, 0.7699]], "relaxed_in": "HSEsol", "starting_structure": "a measured one from the Crystallography Open Database", "before_relaxation": {"space_group": "C2/m", "cell": {"a": 6.646, "b": 11.641, "c": 6.633, "beta": 108.99}, "sites": [["In", "4g", 0, 0.1666, 0], ["Br", "4i", 0.2309, 0, 0.2462], ["Br", "8j", 0.2466, 0.1746, 0.7579]]}}, "measured": ["Measured at an unlisted temperature: a = 6.646 Å, b = 11.641 Å, c = 6.633 Å and β = 108.99° (Staffel and Meyer, Zeitschrift für anorganische und allgemeine Chemie 563, 27, 1988; COD 1539511). The relaxed volume is 8.2% larger. In the measured cell, the relaxed fractional coordinates put every atom within 0.12 Å of its measured place."], "notes_on_the_results": {"notes": ["Relaxed InBr₃: space group C2/m, 8 atoms in the primitive cell, 32.82 Å³ per atom, 4.48 g/cm³", "Neighbours: In has 6 Br at 2.67 Å [InBr₆ octahedron, angles 86 to 94°]. Br1 has 2 In at 2.67 Å (94° apart). Br2 has 2 In at 2.67 Å (94° apart). The shortest In–In distance is 3.89 Å.", "The strongest bonds, judged by their lengths, form layers, and the shortest contact between those is Br–Br at 4.12 Å.", "Formation energy: −0.967 eV per atom, from tetragonal In (space group I4/mmm) and solid Br₂ (space group Cmce).", "Magnetism: no moments.", "r²SCAN had relaxed the crystal to 33.11 Å³ per atom.", "Band gap (HSEsol): 3.90 eV, indirect, from a point near k = (0.23, 0, 0.31) to Γ. The least direct gap is 4.02 eV, at Γ. On this structure r²SCAN's gap is 3.38 eV, from the zone-boundary point k = (0, 1, 0) to Γ, and its least direct gap is 3.52 eV. Here k is in the reciprocal axes of the conventional cell."]}, "run_times": {"this_calculation": ["r²SCAN single point, 3 runs (8 atoms): from 4 s (18 k-points) to 15 s (32 k-points, spin-polarised) on 4 vCPUs (AMD EPYC), summing to 30 s.", "r²SCAN relaxation (8 atoms, 32 k-points, 6 steps): 19 s on 4 vCPUs (AMD EPYC).", "r²SCAN relaxation (8 atoms, 160 k-points, 2 steps): 6 s on 16 vCPUs (Intel Xeon).", "HSEsol relaxation (8 atoms, 18 k-points, 8 steps): 6.3 min on 16 vCPUs (Intel Xeon).", "r²SCAN single point with band energies, 2 runs (8 atoms, 32 k-points): 10 s (bands at 36 k-points) and 11 s (bands at 83 k-points) on 4 vCPUs (AMD EPYC).", "HSEsol single point with band energies (8 atoms, 3×3×3 k-mesh, bands at 5 k-points): 48 s on 16 vCPUs (AMD EPYC).", "Together these used 2.0 vCPU-hours."]}}